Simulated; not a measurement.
{"formula": "Y7AsS5", "space_group": "Cmcm", "property": "plasma frequency and Fermi velocity", "method": {"name": "r²SCAN", "program": "The DFT code and BoltzTraP2 26.3.1", "known_error": "In our tests on 28 metals, its plasma frequencies missed the measured ones by 13% in the median and were mostly too high, most of all in the magnets Fe and FeSn, at 1.7 and 2.6 times the measured."}, "notes": ["BoltzTraP2 interpolated the bands from 1251 irreducible k-points. The sums over the Fermi surface are at 300 K, without spin–orbit coupling. The plasma frequency is Drude's, unscreened. All electrons are taken to have one mean free path λ, which isn't calculated. Correlations that make electrons heavier are left out.", "These are the figures of the magnetic order that is given, and can change much with that order."], "caution": "The crystal's structure or ground state is in some doubt; see the notes after the results.", "structure": {"cell": {"a": 3.901, "b": 12.855, "c": 23.158}, "sites": [["Y", "4c", 0, 0.4696, 0.25], ["Y", "8f", 0, 0.0929, 0.6148], ["Y", "8f", 0, 0.1873, 0.1775], ["Y", "8f", 0, 0.3619, 0.5374], ["As", "4c", 0, 0.8062, 0.25], ["S", "4a", 0, 0, 0], ["S", "8f", 0, 0.2762, 0.071], ["S", "8f", 0, 0.4511, 0.6425]], "relaxed_in": "r²SCAN", "starting_structure": "a calculated one from the Alexandria database"}, "values": {"plasma_frequency_eV": 2.41, "rms_fermi_velocity_1e5_m_per_s": 3.33, "resistivity_times_mean_free_path_1e-16_ohm_m2": 30.2, "lowest_plasma_frequency_eV": 1.97, "highest_plasma_frequency_eV": 2.76, "resistivity_times_mean_free_path_along_best_axis_1e-16_ohm_m2": 23.9, "resistivity_times_mean_free_path_along_worst_axis_1e-16_ohm_m2": 40.9, "spin_polarisation_of_current_percent": 4}, "ground_state": {"method": "r²SCAN", "program": "dft", "energy_above_hull_meV_per_atom": 33, "magnetic_order": "ferromagnetic", "kind_of_order_is_decided_in_this_method": false}, "notes_on_the_results": {"notes": ["The plasma frequency is 2.76 eV along b, 2.42 along a and 1.97 along c, with a root mean square of 2.41.", "The resistivity times λ is 23.9 × 10⁻¹⁶ Ω m² along b, 30.4 along a and 40.9 along c, with a harmonic mean of 30.2.", "The mean plasma frequency is 1.74 eV for the majority spin and 1.66 eV for the minority spin, which add in squares. In these sums the two spins have 0.23 and 0.22 states per eV and atom, with root-mean-square velocities of 3.35 and 3.30 × 10⁵ m/s. With one relaxation time, the current's spin polarisation is 4%, in favour of the majority spin.", "The remaining notes are on the crystal's structure and ground state.", "DFT often gives a metal weak moments that the real one lacks, so this one's may not be real."]}, "run_times": {"this_property": ["r²SCAN single point with band energies, 11 runs (26 atoms, 216 k-points, spin-polarised): from 78 s (bands at 44 k-points) to 9.3 min (bands at 320 k-points) on 16 vCPUs, summing to 40 min.", "BoltzTraP2, band interpolation and Boltzmann transport, 5 runs (26 atoms, 24 bands): from 4 s (44 irreducible k-points) to 14 s (1,251 irreducible k-points) on 4 vCPUs (AMD EPYC), summing to 33 s.", "Together these used 11 vCPU-hours."]}}